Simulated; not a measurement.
{"formula": "Pd2Ge", "space_group": "P-62m", "property": "relaxed structure and ground state", "method": {"name": "B3LYP", "program": "dft", "in_general": "The crystal is relaxed with density functional theory in a plane-wave PAW code, using B3LYP, a hybrid functional that was fitted to molecules, with a fifth of exact exchange, with spin. DFT starts from a learned potential's guess (PET-MAD or PET-OMat) where that lies near the starting structure, and from the starting structure too where the guess goes far. A few collinear magnetic orders are tried wherever a moment survives, and the relaxation keeps the starting symmetry unless such an order lowers it. All this is at 0 K, for perfectly ordered crystals, without zero-point energy, spin–orbit coupling, a Hubbard U or long-range dispersion forces. Here r²SCAN relaxes each crystal first and searches its magnetic orders. B3LYP then relaxes it again on a coarser k-mesh, and its energy is corrected to the usual mesh by the change that r²SCAN shows between the two. In HSE06, where we tested it, that leaves an error of about 2 meV per atom in an insulator, and up to 20 in a metal. Where both functionals give a crystal no moments and a gap of over 0.15 eV, and r²SCAN shows that the coarser mesh displaces its structure, that is corrected in the same way."}, "notes": ["B3LYP began from r²SCAN's result, and ran on a coarser k-mesh. Its energy is corrected to the usual mesh by the change that r²SCAN shows between the two, which in a metal leaves it uncertain by 5 to 20 meV per atom."], "structure": {"cell": {"a": 6.774, "c": 3.586}, "sites": [["Pd", "3f", 0.3897, 0, 0], ["Pd", "3g", 0.7287, 0, 0.5], ["Ge", "1a", 0, 0, 0], ["Ge", "2d", "1/3", "2/3", 0.5]], "relaxed_in": "B3LYP", "starting_structure": "a calculated one from the Materials Project", "before_relaxation": {"space_group": "P-62m", "cell": {"a": 6.693, "c": 3.498}, "sites": [["Pd", "3f", 0.3936, 0, 0], ["Pd", "3g", 0.7334, 0, 0.5], ["Ge", "1a", 0, 0, 0], ["Ge", "2d", "1/3", "2/3", 0.5]]}}, "values": {"volume_Å3_per_atom": 15.83, "density_g_per_cm3": 9.98, "formation_energy_eV_per_atom": -0.542, "band_gap_eV": 0.0, "magnetic_order": "none"}, "notes_on_the_results": {"notes": ["Relaxed Pd₂Ge: space group P-62m, 9 atoms in the primitive cell, 15.83 Å³ per atom, 9.98 g/cm³", "Neighbours: Pd1 has 5 Ge (1 at 2.64 and 4 at 2.76 Å) and 6 Pd (2 at 2.91 and 4 at 2.95 Å). Pd2 has 4 Ge (2 at 2.49 and 2 at 2.57 Å) and 6 Pd (2 at 2.91 and 4 at 2.95 Å). Ge1 has 9 Pd (6 at 2.57 and 3 at 2.64 Å) [tricapped trigonal prism]. Ge2 has 9 Pd (3 at 2.49 and 6 at 2.76 Å). The shortest Ge–Ge distance is 3.59 Å.", "Formation energy: −0.542 eV per atom, from fcc Pd (space group Fm-3m, ferromagnetic in the lowest state that our search found in B3LYP, unlike the real metal) and Ge (space group Fd-3m).", "Magnetism: no moments. No lower state with moments came from a search in r²SCAN, or from a start with high spins in B3LYP.", "r²SCAN had relaxed the crystal to 15.05 Å³ per atom.", "Band gap (B3LYP): none, so it is a metal."]}, "run_times": {"this_calculation": ["r²SCAN single point, 7 runs (9 atoms): from 7 s (112 k-points) to 34 s (112 k-points, spin-polarised) on 4 vCPUs, summing to 2.3 min.", "r²SCAN relaxation (9 atoms, 396 k-points, 4 steps): 9 s on 16 vCPUs (Intel Xeon).", "r²SCAN relaxation (9 atoms, 896 k-points, 4 steps): 39 s on 4 vCPUs (Intel Xeon 6975P-C).", "B3LYP single point, 3 runs (9 atoms, 112 k-points): from 59 s to 2.9 min (spin-polarised) on 16 vCPUs (AMD EPYC), summing to 6.2 min.", "B3LYP relaxation (9 atoms, 112 k-points, 6 steps): 4.0 min on 16 vCPUs (AMD EPYC).", "Together these used 3.0 vCPU-hours."]}}